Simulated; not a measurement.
{"formula": "Sc8CO3S3", "space_group": "R-3m", "property": "plasma frequency and Fermi velocity", "method": {"name": "r²SCAN", "program": "The DFT code and BoltzTraP2 26.3.1", "known_error": "In our tests on 28 metals, its plasma frequencies missed the measured ones by 13% in the median and were mostly too high, most of all in the magnets Fe and FeSn, at 1.7 and 2.6 times the measured."}, "notes": ["BoltzTraP2 interpolated the bands from 1834 irreducible k-points. The sums over the Fermi surface are at 300 K, without spin–orbit coupling. The plasma frequency is Drude's, unscreened. All electrons are taken to have one mean free path λ, which isn't calculated. Correlations that make electrons heavier are left out."], "values": {"plasma_frequency_eV": 2.33, "rms_fermi_velocity_1e5_m_per_s": 2.9, "resistivity_times_mean_free_path_1e-16_ohm_m2": 28.7, "lowest_plasma_frequency_eV": 1.95, "highest_plasma_frequency_eV": 2.5, "resistivity_times_mean_free_path_along_best_axis_1e-16_ohm_m2": 25.4, "resistivity_times_mean_free_path_along_worst_axis_1e-16_ohm_m2": 38.8}, "structure": {"cell": {"a": 6.707, "c": 17.192}, "sites": [["Sc", "6c", 0, 0, 0.2665], ["Sc", "18h", 0.1656, 0.8344, 0.0702], ["C", "3a", 0, 0, 0], ["O", "9e", 0.5, 0, 0], ["S", "9d", 0.5, 0, 0.5]], "relaxed_in": "r²SCAN", "starting_structure": "a calculated one from the Alexandria database"}, "ground_state": {"method": "r²SCAN", "program": "dft", "energy_above_hull_meV_per_atom": 91, "magnetic_order": "none"}, "notes_on_the_results": {"notes": ["The plasma frequency is 2.50 eV in the ab plane and 1.95 along c, with a root mean square of 2.33. On their own k-mesh, these sums have 0.37 states per eV and atom at the Fermi level.", "The resistivity times λ is 25.4 × 10⁻¹⁶ Ω m² in the ab plane and 38.8 along c, with a harmonic mean of 28.7."]}, "run_times": {"this_property": ["r²SCAN single point with band energies, 9 runs (15 atoms, 6×6×6 k-mesh): from 6 s (bands at 44 k-points) to 50 s (bands at 1,834 k-points) on 16 vCPUs, summing to 3.3 min.", "BoltzTraP2, band interpolation and Boltzmann transport, 5 runs (15 atoms, 5 bands): from 2 s (44 irreducible k-points) to 20 s (1,834 irreducible k-points) on 4 vCPUs (AMD EPYC), summing to 34 s.", "Together these used 55 vCPU-minutes."]}}